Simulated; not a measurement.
{"formula": "Sr14Sn3P12", "space_group": "R3", "property": "Mössbauer parameters", "of": {"nucleus": "119Sn"}, "method": {"name": "r²SCAN+rVV10", "program": "dft", "known_error": "In our tests its isomer shifts missed 27 measured ones by 0.12 mm/s on average, and its splittings were typically a quarter off, and too large for tin(II)."}, "notes": ["The parameters are for atoms at rest. Velocities are for the γ ray of 23.87 keV. The splitting has the sign of eQVzz, for the excited level's tabulated quadrupole moment Q of −132 mb (Stone, IAEA, INDC(NDS)-0833, 2021). A site's number counts its element's sites in the structure's order.", "The isomer shift is against CaSnO₃ or SnO₂, from the density at the nucleus by a straight line that is fitted to the measured shifts of 27 sites. How well it ranks similar crystals hasn't been tested.", "Spin–orbit coupling is left out, which can move the gradients at and beside Sn. In our tests it moved some heavy elements' by next to nothing, and Bi's in Bi₂Se₃ by over half.", "The remaining notes are on the crystal's structure and ground state.", "The gap in r²SCAN+rVV10 is typically 20 to 30% too narrow, by our tests."], "values": {"sites": {"Sn1": {"isomer_shift_mm_per_s": 1.82, "quadrupole_splitting_mm_per_s": 0.73, "Vzz_1e21_V_per_m2": -8.8, "asymmetry": 0, "Vzz_axis": "along c (towards a neighbouring Sn)"}, "Sn2": {"isomer_shift_mm_per_s": 1.62, "quadrupole_splitting_mm_per_s": -0.37, "Vzz_1e21_V_per_m2": 4.42, "asymmetry": 0, "Vzz_axis": "along c (towards a neighbouring Sn)"}, "Sn3": {"isomer_shift_mm_per_s": 2.45, "quadrupole_splitting_mm_per_s": 1.08, "Vzz_1e21_V_per_m2": -13.0, "asymmetry": 0, "Vzz_axis": "along c"}}, "mean_isomer_shift_mm_per_s": 1.96}, "structure": {"cell": {"a": 12.744, "c": 16.995}, "sites": [["Sr", "3a", 0, 0, 0], ["Sr", "3a", 0, 0, 0.2118], ["Sr", "9b", 0.0399, 0.4432, 0.8239], ["Sr", "9b", 0.0445, 0.5955, 0.0867], ["Sr", "9b", 0.0445, 0.5937, 0.5816], ["Sr", "9b", 0.0697, 0.4749, 0.3408], ["Sn", "3a", 0, 0, 0.3988], ["Sn", "3a", 0, 0, 0.565], ["Sn", "3a", 0, 0, 0.7926], ["P", "9b", 0.161, 0.71, 0.7677], ["P", "9b", 0.1689, 0.465, 0.0084], ["P", "9b", 0.1701, 0.7183, 0.2617], ["P", "9b", 0.1722, 0.4582, 0.5268]], "relaxed_in": "r²SCAN+rVV10", "starting_structure": "a guess, made by putting other elements into another crystal's structure, and relaxing or resizing it with learned potentials"}, "ground_state": {"method": "r²SCAN+rVV10", "program": "dft", "energy_above_hull_meV_per_atom": 0, "magnetic_order": "none"}, "notes_on_the_results": {"notes": ["By Löwdin's projections, Sn1's valence shell holds 1.22 s and 2.42 p electrons, of which the p orbital along the axis of Vzz holds 0.89 electrons, and the two across it 0.76 each on average; Sn2's valence shell holds 1.19 s and 2.33 p electrons, of which the p orbital along the axis of Vzz holds 0.80 electrons, and the two across it 0.76 each on average; Sn3's valence shell holds 1.47 s and 2.25 p electrons, of which the p orbital along the axis of Vzz holds 0.89 electrons, and the two across it 0.68 each on average. These counts move charge from anions to cations, so they compare only between sites with like neighbours, and to about 0.03 electron. In our tests such counts followed large changes of a gradient, but not always those of about 10%. In a few test crystals an s electron was worth about +3.6 mm/s of shift, and a p electron −0.4."]}, "run_times": {"this_property": ["r²SCAN+rVV10 single point with electric field gradients (29 atoms, 54 k-points): 20 s on 16 vCPUs (AMD EPYC).", "r²SCAN+rVV10 single point (29 atoms, 54 k-points): 39 s on 16 vCPUs (AMD EPYC).", "Together these used 16 vCPU-minutes."]}}